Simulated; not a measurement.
{"material": "amorphous C₄₁Si₃₀H₂₀N₉ at 2.098 g/cm³", "nominal_atomic_percent": {"C": 41.0, "H": 20.0, "N": 9.0, "Si": 30.0}, "how_its_cells_were_made": "Learned potentials (NEPs) cooled 6 melts of about 117 atoms (starting temperature 3600 to 4000 K) at 7.8 to 34 K/ps, at the stated density. Of several coolings of each, the amorphous one of lowest energy was annealed by the learned potential PET-MAD. The amorphous ones were 4 from NEP89 and 2 from the NEP fitted to PBEsol. VASP, in r²SCAN+rVV10 without spin, then relaxed each glass's atoms at 0 K. Springs hindered gas molecules from forming while it was hot. The density is an input. So fast a quench leaves far more dangling bonds than a real film has, and the composition may really crystallise or unmix.", "cell": "Number 2 of 6. One cell's values scatter about the glass's.", "atoms_in_the_cell": {"C": 48, "H": 24, "N": 10, "Si": 35}, "structure": {"method": "A learned potential's quench, last relaxed in r²SCAN+rVV10 by our DFT code.", "cubic_cell_side_angstrom": 11.091, "positions_angstrom": {"C": [[1.79, 3.35, 1.88], [9.55, 4.33, 7.74], [4.65, 2.77, 2.61], [7.8, 7.19, 1.69], [3.31, 2.29, 10.91], [8.16, 7.99, 0.32], [10.83, 10.84, 8.22], [0.3, 1.28, 0.04], [8.89, 2.86, 9.91], [5.74, 10.66, 6.61], [4.1, 7.22, 2.24], [9.88, 3.37, 1.55], [3.43, 8.5, 2.78], [5.63, 5.41, 6.06], [0.02, 9.74, 0.19], [6.44, 5.01, 7.35], [5.85, 2.6, 10.68], [5.55, 2.68, 7.06], [4.4, 3.2, 10.37], [8.27, 10.55, 1.59], [9.08, 2.88, 4.54], [8.78, 6.1, 2.31], [8.16, 9.99, 9.48], [5.87, 4.31, 4.99], [8.15, 6.18, 5.68], [6.72, 9.91, 1.74], [10.7, 2.96, 4.38], [6.61, 0.78, 3.24], [6.32, 3.73, 7.84], [7.6, 11.06, 4.11], [3.63, 5.9, 2.91], [6.54, 4.68, 2.09], [7.87, 4.91, 2.89], [6.2, 7.77, 7.65], [0.9, 3.73, 9.54], [4.87, 7.21, 1.1], [8.32, 0.91, 1.41], [5.24, 2.98, 5.53], [5.78, 10.94, 2.19], [10.04, 5.72, 10.55], [6.91, 5.6, 10.22], [2.79, 0.69, 4.74], [8.5, 10.1, 3.16], [7.43, 1.68, 2.24], [2.83, 0.21, 1.41], [3.91, 0.32, 4.19], [8.24, 1.28, 7.14], [8.44, 9.5, 6.67]], "H": [[4.33, 4.21, 10.8], [2.3, 5.8, 0.53], [0.71, 8.38, 3.8], [4.29, 3.37, 9.29], [4.56, 2.57, 7.54], [2.6, 10.26, 8.84], [0.19, 0.54, 7.61], [4.56, 5.46, 6.32], [4.43, 5.98, 8.96], [0.46, 8.73, 0.15], [9.3, 9.03, 6.17], [3.27, 6.11, 3.93], [5.57, 0.52, 1.34], [3.31, 8.36, 3.87], [1.57, 4.49, 9.12], [0.12, 9.9, 7.79], [10.89, 6.39, 10.34], [4.8, 10.89, 6.1], [2.4, 8.55, 2.38], [0.1, 3.42, 5.25], [4.15, 3.19, 5.53], [5.51, 9.87, 7.34], [8.94, 6.81, 5.28], [10.63, 6.05, 4.67]], "N": [[10.18, 0.16, 5.08], [2.28, 10.85, 9.6], [10.81, 8.4, 3.57], [5.02, 8.25, 0.2], [1.75, 1.08, 5.25], [6.58, 8.38, 4.62], [0.34, 5.54, 2.34], [8.78, 7.07, 8.47], [6.78, 10.33, 10.05], [0.29, 0.1, 2.94]], "Si": [[7.3, 8.59, 2.98], [7.09, 3.7, 9.79], [0.28, 1.15, 4.36], [6.5, 7.12, 5.9], [0.22, 3.6, 2.7], [7.81, 8.48, 8.1], [8.98, 10.81, 7.93], [5.03, 4.55, 3.2], [0.91, 11.09, 1.32], [2.14, 5.19, 1.88], [6.36, 1.05, 7.54], [3.46, 0.46, 10.66], [7.8, 4.59, 4.73], [5.86, 6.33, 8.74], [3.97, 10.36, 2.6], [8.56, 3.15, 2.77], [10.37, 6.67, 3.35], [5.81, 0.7, 9.86], [10.24, 10.09, 3.68], [5.16, 1.69, 4.06], [9.17, 9.57, 0.13], [3.17, 2.14, 1.67], [9.64, 1.97, 0.32], [8.5, 5.7, 7.39], [8.72, 1.12, 5.25], [6.36, 6.08, 0.91], [8.82, 2.76, 8.05], [8.5, 6.64, 10.14], [6.12, 2.92, 1.43], [10.01, 5.19, 1.17], [6.47, 9.06, 0.13], [10.27, 4.22, 9.43], [7.01, 9.88, 5.49], [0.56, 10.95, 9.89], [1.47, 2.75, 10.86]]}}, "density": {"method": "It's an input.", "g_per_cm3": 2.1}, "pressure": {"method": "The static pressure at that density, in r²SCAN+rVV10 by our DFT code.", "known_error": "It was within 1.5 GPa of VASP's in 19 films. It depends on the quench, and isn't a prediction of a deposited film's stress.", "gpa": -3.8}, "thermal_conductivity": {"method": "Calculated by the harmonic theory of Allen and Feldman, in r²SCAN+rVV10 without spin, by our plane-wave PAW DFT code. That relaxed the cell's atoms again at its volume, to 0.003 eV/Å, and found its force constants by perturbation theory, at 500 eV and the k-point (¼, ¼, ¼). They were interpolated to 4×4×4 wavevectors, with the long-ranged forces of the Born charges. A mode's diffusivity sums its couplings to the others by the heat flux, and we gave that sum's delta function a Gaussian's standard deviation of 1.9 meV, which is four spacings of the lower half of the modes. The modes have Bose–Einstein statistics, and the structure is frozen at every temperature. Anharmonicity, the long free paths of sound waves, any electrons' heat and a film's interfaces are left out.", "known_error": "It failed its check, and can read far too low. For 17 films of silicon nitride, silicon and carbon at room temperature, it gave a median 0.7 of the measured value, and 0.4 to 1.0 for eight in ten. It told them apart no better than one constant does. Hydrogenated silicon came out at a third of the measured value, and a bulk diamond-like carbon at under a tenth. Three carbon films read 0.8 to 1.5 at room temperature, and 0.4 to 0.9 at 100 K.", "cautions": ["Some of these results are doubtful; see the notes after them."], "at_300_k_w_per_m_k": 0.799, "along_x_y_and_z_at_300_k_w_per_m_k": [0.678, 0.951, 0.769], "by_temperature_w_per_m_k": {"100 K": 0.333, "150 K": 0.51, "200 K": 0.639, "250 K": 0.732, "300 K": 0.799, "400 K": 0.886, "500 K": 0.935, "600 K": 0.965}, "notes_on_the_results": {"cautions": ["In this cell, halving or doubling the Gaussian changes the value at 100 K by 15%."]}}, "dielectric_response": {"method": "Perturbation theory in r²SCAN+rVV10 by our DFT code, on a shifted 2×2×2 mesh, with the ions' part from the harmonic modes at Γ. One soft mode can dominate that part in a cell.", "known_error": "These weren't checked against measurements, and defect levels in a quenched cell's gap can inflate them. In 16 cells the electronic constant was a median 7% above that of a method in VASP, and the static one 11%.", "electronic_dielectric_constant": 5.49, "static_dielectric_constant": 8.97, "mean_born_charges_e": {"C": -1.28, "H": -0.03, "N": -2.36, "Si": 2.46}}, "run_times": ["r²SCAN+rVV10 relaxation, perturbation theory with a field and Allen–Feldman sums in our DFT code (117 atoms): 791 s on 16 vCPUs (AMD EPYC)."]}